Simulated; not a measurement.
{"formula": "YSnF7", "space_group": "P2_1/c", "property": "surface energy and band edges", "of": {"face": "(1 0 -1)", "termination": "YF2, with 3 F at 0.39 Å beneath it as cut"}, "method": {"name": "r²SCAN on a slab, with HSE06 for the band edges that are marked so", "program": "dft", "known_error": "In our tests on ten faces, ionisation energies were on average 0.4 eV off in HSE06 and 0.8 in r²SCAN, and up to 1.1 and 1.7 too low (MgO), and seven faces' affinities 0.3 and 0.4 eV off on average, and up to 0.9 and 1.2; the surface energy is untested."}, "notes": ["The band edges are the crystal's own, and leave out the face's states in the gap.", "The cut breaks 9.7 Y–F (2.24 to 2.30 Å) bonds per nm², for the two new faces together.", "The slab is bare and stoichiometric. A learned potential (PET-OMat) chose its cut and starting positions, from which r²SCAN relaxed it, with its middle held. A reconstruction may have been missed.", "The values leave out spin–orbit coupling.", "The remaining notes are on the crystal's structure and ground state.", "The gap of a halide in r²SCAN is typically 25 to 35% too narrow, by our tests."], "caution": "Some of these results are doubtful; see the notes after them.", "values": {"surface_energy_J_per_m2": 0.81, "ionisation_energy_eV": 9.68, "electron_affinity_eV": 3.44, "ionisation_energy_hse06_eV": 10.8, "electron_affinity_hse06_eV": 3.13, "gap_at_face_eV": 4.98, "filled_surface_states_above_valence_top_eV": 1.25, "tensile_surface_stress_averaged_over_directions_N_per_m": 0.2, "outer_atoms_move_out_from_slab_middle_A": {"F": 0.08, "Y": -0.48}}, "structure": {"cell": {"a": 8.868, "b": 5.563, "c": 11.966, "beta": 117.62}, "sites": [["Y", "4e", 0.1866, 0.2416, 0.2654], ["Sn", "4e", 0.2719, 0.7433, 0.0431], ["F", "4e", 0.0226, 0.7415, 0.9462], ["F", "4e", 0.0327, 0.5864, 0.7332], ["F", "4e", 0.2558, 0.5448, 0.1741], ["F", "4e", 0.2723, 0.0252, 0.1426], ["F", "4e", 0.2782, 0.055, 0.4553], ["F", "4e", 0.2908, 0.5492, 0.4171], ["F", "4e", 0.479, 0.2268, 0.3605]], "relaxed_in": "r²SCAN", "starting_structure": "a calculated one from the Materials Project", "slab": {"atoms": 108, "thickness_A": 25.4, "surface_cell": {"a": 5.56, "b": 11.11, "gamma": 90.0}}}, "ground_state": {"method": "r²SCAN", "program": "dft", "energy_above_hull_meV_per_atom": 0, "magnetic_order": "none"}, "notes_on_the_results": {"notes": ["The gap is wider than any in our tests, so the band edges may be off by more than in those."]}, "run_times": {"this_property": ["The learned potential PET-OMat, first guess at the structure, which DFT may not use (36 atoms): 17 s on 4 vCPUs (AMD EPYC).", "The learned potential PET-OMat, screening and relaxations of candidate slabs, 4 runs: from 2.4 min (at most 128 atoms, 1 face) to 12 min (at most 128 atoms, 13 faces) on 16 vCPUs, summing to 25 min.", "r²SCAN relaxation in a fixed cell, 6 runs (6 k-points, cell with vacuum): from 26 s (72 atoms, 6 steps) to 1.9 min (108 atoms, 4 steps) on 16 vCPUs, summing to 6.7 min.", "r²SCAN single point, 11 runs: from 6 s (36 atoms, 6 k-points, cell with vacuum) to 77 s (108 atoms, 8 k-points, cell with vacuum) on 16 vCPUs, summing to 5.9 min.", "r²SCAN single point (36 atoms, 24 k-points): 24 s on 4 vCPUs (Intel Xeon).", "r²SCAN single point with band energies, 3 runs (cell with vacuum): from 47 s (72 atoms, 12 k-points, bands at 29 k-points) to 4.6 min (108 atoms, 8 k-points, bands at 22 k-points) on 16 vCPUs, summing to 6.6 min.", "r²SCAN single point with band energies, 2 runs (36 atoms, bands at 1 k-point): 15 s (12 k-points) and 18 s (18 k-points) on 4 vCPUs (Intel Xeon).", "HSE06 single point (36 atoms, 12 k-points): 23 s on 16 vCPUs (AMD EPYC).", "HSE06 single point, 3 runs (6 k-points, cell with vacuum): from 29 s (36 atoms) to 5.1 min (72 atoms) on 16 vCPUs (Intel Xeon), summing to 9.4 min.", "Together these used 14 vCPU-hours.", "These runs were for 3 cuts of its faces together."]}}